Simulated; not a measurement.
{"formula": "C9H18O5", "space_group": "P2_1", "property": "band gap", "method": {"name": "HSE06, without phonons or spin–orbit coupling, but for the values that name the coupling", "program": "dft", "known_error": "In our tests on crystals of molecules or rare-gas atoms, HSE06's gap was 2 to 4.6 eV narrower than our G₀W₀'s and 3.8 narrower than one measured band gap, though 0.3 above one edge of absorption."}, "notes": ["Coordinates of k are in the reciprocal axes of the conventional cell."], "values": {"band_gap_eV": 6.81, "gap_type": "indirect", "valence_top_at": "zone-boundary point k = (0.5, 0, 0)", "conduction_bottom_at": "Γ", "least_direct_gap_eV": 6.87, "least_direct_gap_at": "Γ", "band_gap_with_spin_orbit_eV": 6.81}, "structure": {"cell": {"a": 4.886, "b": 8.977, "c": 10.442, "beta": 90.82}, "sites": [["C", "2a", 0.0449, 0, 0.3821], ["C", "2a", 0.2076, 0.1159, 0.3101], ["C", "2a", 0.2071, 0.8815, 0.4554], ["C", "2a", 0.2292, 0.9494, 0.1138], ["C", "2a", 0.2327, 0.7071, 0.2535], ["C", "2a", 0.3147, 0.7866, 0.1289], ["C", "2a", 0.3155, 0.5428, 0.2452], ["C", "2a", 0.3683, 0.7672, 0.377], ["C", "2a", 0.3911, 0.0519, 0.2068], ["H", "2a", 0.0092, 0.9588, 0.1299], ["H", "2a", 0.0087, 0.7125, 0.2595], ["H", "2a", 0.0602, 0.8207, 0.5139], ["H", "2a", 0.0928, 0.4448, 0.6862], ["H", "2a", 0.0868, 0.5591, 0.5509], ["H", "2a", 0.1197, 0.2888, 0.2007], ["H", "2a", 0.1052, 0.9829, 0.9369], ["H", "2a", 0.214, 0.7263, 0.05], ["H", "2a", 0.2329, 0.4836, 0.3279], ["H", "2a", 0.34, 0.178, 0.3777], ["H", "2a", 0.3471, 0.9348, 0.5245], ["H", "2a", 0.3738, 0.4547, 0.0752], ["H", "2a", 0.3054, 0.6886, 0.8191], ["H", "2a", 0.3629, 0.2004, 0.949], ["H", "2a", 0.4079, 0.6725, 0.441], ["H", "2a", 0.4279, 0.3082, 0.6463], ["H", "2a", 0.449, 0.4861, 0.7466], ["H", "2a", 0.4609, 0.0338, 0.7504], ["O", "2a", 0.0168, 0.2178, 0.2528], ["O", "2a", 0.2182, 0.4678, 0.1326], ["O", "2a", 0.2783, 0.9945, 0.9847], ["O", "2a", 0.3964, 0.2798, 0.8874], ["O", "2a", 0.5152, 0.171, 0.1405]], "relaxed_in": "r²SCAN+rVV10", "starting_structure": "a measured one from the Crystallography Open Database"}, "ground_state": {"method": "r²SCAN+rVV10", "program": "dft", "energy_above_hull_meV_per_atom": 150, "band_gap_eV": 5.58, "magnetic_order": "none"}, "notes_on_the_results": {"notes": ["Spin–orbit coupling doesn't change the gap in r²SCAN on this structure, and so is taken not to change HSE06's."]}, "run_times": {"this_property": ["HSE06 single point with band energies (64 atoms, 16 k-points, bands at 5 k-points): 44 s on 16 vCPUs (AMD EPYC).", "r²SCAN single point, 2 runs (64 atoms): 9 s (24 k-points) and 18 s (90 k-points) on 16 vCPUs (AMD EPYC).", "r²SCAN single point with band energies, 2 runs (64 atoms, 24 k-points): 13 s (bands at 21 k-points) and 30 s (bands at 62 k-points) on 16 vCPUs (AMD EPYC).", "r²SCAN+SOC single point with band energies (64 atoms, 24 k-points, with a search for the band edges over many further k-points): 1.9 min on 16 vCPUs (AMD EPYC).", "Together these used 61 vCPU-minutes.", "Of these, the runs added for a study of the band edges with spin–orbit coupling (methods run: r²SCAN, r²SCAN+SOC) used 49 vCPU-minutes.", "A calculation may also rest on runs that weren't added for it."]}}